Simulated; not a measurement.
{"formula": "CoPt3", "space_group": "C2/m", "property": "electric field gradients and quadrupole couplings", "method": {"name": "r²SCAN", "program": "dft", "known_error": "These runs use the DFT code's usual PAW data, as the ground state did."}, "notes": ["The gradients are for atoms at rest. Vzz is the tensor's principal value of largest size. A coupling is the size of eQVzz/h, for the isotope's tabulated quadrupole moment Q (Stone, IAEA, INDC(NDS)-0833, 2021). A site's number counts its element's sites in the structure's order.", "Spin–orbit coupling is left out, which can move the gradients at and beside Pt. In our tests it moved some heavy elements' by next to nothing, and Bi's in Bi₂Se₃ by over half.", "The gradients are those of the magnetic state, whose order, uneven filling of the orbitals or slight distortion can give a site a gradient or an asymmetry that the structure's symmetry forbids. Where it makes a site's atoms differ, the largest is given. An NQR line leaves out the hyperfine field of that order, which would split it.", "The remaining notes are on the crystal's structure and ground state.", "r²SCAN puts the magnetic metals Cr, Fe and Co too low in energy beside many of their compounds, so one that has been made can seem unstable, most of all where that element is among its competing phases.", "r²SCAN can give a metal moments that are too large, or that the real one lacks, and can choose the wrong order."], "caution": "Some of these results are doubtful; see the notes after them.", "values": {"sites": {"Co": {"Vzz_1e21_V_per_m2": 2.64, "asymmetry": 0.23, "isotope": "59Co", "quadrupole_coupling_size_MHz": 26.8, "highest_NQR_line_MHz": 5.71}, "Pt1": {"Vzz_1e21_V_per_m2": 6.07, "asymmetry": 0.09, "Vzz_axis": "at 65° to its shortest bond (to Pt)"}, "Pt2": {"Vzz_1e21_V_per_m2": 0.93, "asymmetry": 0.94, "Vzz_axis": "along b (towards a neighbouring Pt)"}}}, "structure": {"cell": {"a": 9.093, "b": 2.738, "c": 4.732, "beta": 100.57}, "sites": [["Co", "2a", 0, 0, 0], ["Pt", "2d", 0, 0.5, 0.5], ["Pt", "4i", 0.255, 0, 0.7556]], "relaxed_in": "r²SCAN", "starting_structure": "a calculated one from the Alexandria database"}, "ground_state": {"method": "r²SCAN", "program": "dft", "energy_above_hull_meV_per_atom": 52, "magnetic_order": "ferromagnetic"}, "notes_on_the_results": {"notes": ["By Löwdin's projections in the DFT code, Pt1's d orbitals hold 9.03 electrons, and dxy + dx²−y² − (dxz + dyz)/2 − dz² is −0.05, with z along the axis of Vzz; Pt2's d orbitals hold 8.97 electrons, and dxy + dx²−y² − (dxz + dyz)/2 − dz² is +0.04, with z along the axis of Vzz. These counts move charge from anions to cations, so they compare only between sites with like neighbours, and to about 0.03 electron. A positive imbalance makes Vzz more positive, but uneven p orbitals, which aren't counted, often outweigh it.", "The gradient at Pt1 and Pt2 is what is left of large parts that cancel.", "At Co, a coarser mesh of k-points may change the gradient by up to a quarter, or by 0.04 × 10²¹ V/m² where it is small.", "We haven't compared a gradient at Pt1 and Pt2 with measurement, so the known error doesn't cover it.", "Where the asymmetry is near 1, Vzz's sign and axis say little.", "The remaining notes are on the crystal's structure and ground state.", "The crystal lies 52 meV per atom above another structure of this formula, a measured one (COD 1524398) in space group Pm-3m."]}, "run_times": {"this_property": ["r²SCAN single point with electric field gradients (4 atoms, 19,000 k-points, spin-polarised): 8.8 min on 16 vCPUs (Intel Xeon).", "r²SCAN single point with electric field gradients on a coarser k-mesh as a check (4 atoms, 7,290 k-points, spin-polarised): 3.0 min on 16 vCPUs (Intel Xeon).", "r²SCAN single point (4 atoms, 3,456 k-points, spin-polarised): 1.9 min on 16 vCPUs (Intel Xeon).", "Together these used 3.6 vCPU-hours."]}}